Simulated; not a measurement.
{"formula": "Mg3PdAg", "space_group": "Cmcm", "property": "plasma frequency and Fermi velocity", "method": {"name": "r²SCAN", "program": "The DFT code and BoltzTraP2 26.3.1", "known_error": "In our tests on 28 metals, its plasma frequencies missed the measured ones by 13% in the median and were mostly too high, most of all in the magnets Fe and FeSn, at 1.7 and 2.6 times the measured."}, "notes": ["BoltzTraP2 interpolated the bands from 3528 irreducible k-points. The sums over the Fermi surface are at 300 K, without spin–orbit coupling. The plasma frequency is Drude's, unscreened. All electrons are taken to have one mean free path λ, which isn't calculated. Correlations that make electrons heavier are left out."], "values": {"plasma_frequency_eV": 7.27, "rms_fermi_velocity_1e5_m_per_s": 10.6, "resistivity_times_mean_free_path_1e-16_ohm_m2": 10.2, "lowest_plasma_frequency_eV": 7.0, "highest_plasma_frequency_eV": 7.41, "resistivity_times_mean_free_path_along_best_axis_1e-16_ohm_m2": 9.77, "resistivity_times_mean_free_path_along_worst_axis_1e-16_ohm_m2": 11.0}, "structure": {"cell": {"a": 4.624, "b": 16.687, "c": 4.626}, "sites": [["Mg", "4c", 0, 0.0619, 0.25], ["Mg", "4c", 0, 0.2495, 0.25], ["Mg", "4c", 0, 0.4359, 0.25], ["Pd", "4c", 0, 0.8479, 0.25], ["Ag", "4c", 0, 0.6557, 0.25]], "relaxed_in": "r²SCAN", "starting_structure": "a calculated one from the Alexandria database"}, "ground_state": {"method": "r²SCAN", "program": "dft", "energy_above_hull_meV_per_atom": 19, "magnetic_order": "none"}, "notes_on_the_results": {"notes": ["The plasma frequency is 7.41 eV along c, 7.39 along a and 7.00 along b, with a root mean square of 7.27. On their own k-mesh, these sums have 0.32 states per eV and atom at the Fermi level.", "The resistivity times λ is 9.77 × 10⁻¹⁶ Ω m² along c, 9.91 along a and 11.0 along b, with a harmonic mean of 10.2."]}, "run_times": {"this_property": ["r²SCAN single point with band energies, 12 runs (10 atoms, 280 k-points): from 9 s (bands at 84 k-points) to 22 s (bands at 1,176 k-points) on 16 vCPUs (AMD EPYC), summing to 3.2 min.", "BoltzTraP2, band interpolation and Boltzmann transport, 4 runs (10 atoms, 6 bands): from 13 s (84 irreducible k-points) to 17 s (1,368 irreducible k-points) on 4 vCPUs (Intel Xeon), summing to 59 s.", "BoltzTraP2, band interpolation and Boltzmann transport (10 atoms, 6 bands, 3,528 irreducible k-points): 47 s on 32 vCPUs (Intel Xeon).", "Together these used 81 vCPU-minutes."]}}